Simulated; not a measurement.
{"formula": "Lu(SeO3)F", "space_group": "P2_1/c", "property": "elastic stiffness", "method": {"name": "r²SCAN, from the stresses under strains of about 1% with the atoms relaxed, at 0 K", "program": "dft", "known_error": "In our tests of r²SCAN on semiconductors and insulators without moments, the bulk modulus was typically 6% from the measured one (167 crystals), and the shear modulus 4%, mostly too high (57)."}, "notes": ["The constants are the independent ones, in Voigt's notation, with x along a and y in the plane of a and b.", "The first three moduli are a polycrystal's, as Hill's means of Reuss's and Voigt's bounds, and they give the sound speeds and the Debye temperature. The hydrostatic bulk modulus is a single crystal's, in the limit of zero pressure. The minimum conductivity is Cahill's estimate of what vibrations alone would carry in the same solid fully disordered, at high temperature, and isn't the crystal's.", "An elastically stable crystal can still have unstable vibrations.", "The remaining notes are on the crystal's structure and ground state.", "The gap in r²SCAN is typically 20 to 30% too narrow, by our tests."], "structure": {"cell": {"a": 6.493, "b": 6.845, "c": 7.071, "beta": 98.32}, "sites": [["Lu", "4e", 0.137, 0.1407, 0.3255], ["Se", "4e", 0.3538, 0.6195, 0.2897], ["O", "4e", 0.1746, 0.0302, 0.6476], ["O", "4e", 0.1773, 0.6923, 0.7788], ["O", "4e", 0.4813, 0.1853, 0.3619], ["F", "4e", 0.1625, 0.119, 0.0259]], "relaxed_in": "r²SCAN", "starting_structure": "a calculated one from the Materials Project"}, "values": {"bulk_modulus_GPa": 74.9, "shear_modulus_GPa": 49.9, "young_modulus_GPa": 122, "poisson_ratio": 0.23, "elastically_stable": true, "elastic_constants_GPa": {"C11": 233, "C12": 37.7, "C13": 33.1, "C22": 122, "C23": 36.9, "C33": 143, "C44": 46.5, "C55": 37.7, "C66": 47.1, "C15": -10.4, "C25": -14.4, "C35": -11.1, "C46": -2.6}, "density_g_per_cm3": 6.85, "hydrostatic_bulk_modulus_GPa": 70.4, "bulk_modulus_bounds_GPa": [70.4, 79.3], "shear_modulus_bounds_GPa": [47.5, 52.3], "universal_anisotropy_index": 0.63, "bulk_over_shear_modulus": 1.5, "young_moduli_along_x_y_z_GPa": [217, 106, 129], "linear_compressibilities_along_x_y_z_per_TPa": [2.75, 6.37, 5.07], "longitudinal_sound_speed_km_per_s": 4.54, "transverse_sound_speed_km_per_s": 2.7, "mean_sound_speed_km_per_s": 2.99, "debye_temperature_K": 379, "minimum_lattice_thermal_conductivity_W_per_m_K": 1.0}, "ground_state": {"method": "r²SCAN", "program": "dft", "energy_above_hull_meV_per_atom": 6, "magnetic_order": "none"}, "run_times": {"this_property": ["r²SCAN relaxation in a fixed cell for the elastic constants, 9 runs (24 atoms, 60 k-points): from 9 s (2 steps) to 64 s (6 steps) on 16 vCPUs, summing to 6.2 min."]}}